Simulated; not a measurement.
{"formula": "Li2PdPb", "space_group": "F-43m", "property": "band gap", "method": {"name": "HSE06, without phonons or spin–orbit coupling", "program": "dft", "known_error": "In our tests HSE06 closed several narrow gaps, of up to 0.3 eV, and an optical one of 0.75 eV. A zero can also be false where the real crystal has a lower symmetry."}, "values": {"band_gap_eV": 0.0, "band_gap_with_spin_orbit_eV": null}, "structure": {"cell": {"a": 6.472}, "sites": [["Li", "4a", 0, 0, 0], ["Li", "4c", 0.25, 0.25, 0.25], ["Pd", "4b", 0.5, 0.5, 0.5], ["Pb", "4d", 0.75, 0.75, 0.75]], "relaxed_in": "r²SCAN", "starting_structure": "a calculated one from the Materials Project"}, "ground_state": {"method": "r²SCAN", "program": "dft", "energy_above_hull_meV_per_atom": 0, "band_gap_eV": 0.0, "band_gap_with_spin_orbit_eV": 0.0, "magnetic_order": "none"}, "notes_on_the_results": {"notes": ["HSE06 with spin–orbit coupling wasn't run, since so plain a metal would have no gap with it either."]}, "run_times": {"this_property": ["HSE06 single point with band energies (4 atoms, 6×6×6 k-mesh, bands at 2 k-points): 14 s on 16 vCPUs (Intel Xeon)."]}}